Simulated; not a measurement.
{"film": "amorphous In–Ga–Zn oxide (In:Ga:Zn = 1:2:1)", "defect": "one added H", "method": "Plane-wave PAW DFT in VASP 6.6.1, with the potentials In_d, Ga_d_GW, Zn, O and H, at 450 eV, in a periodic amorphous cell of about 72 metal atoms, made self-consistent at the one k-point (¼, ¼, ¼). Each run begins with a rough one in PBEsol, which in a charged cell gives a BRMIX warning, as it starts from neutral atoms. Every run is a single point at a structure that r²SCAN relaxed in our DFT code, in a cell that a learned potential had quenched. A defect's structure is a minimum from a search about one site. It needn't be the lowest there, nor its charge the stable one. The cell has one defect for about 100 O, and a uniform background cancels any charge. Its O are matched to the perfect film's by the least movement, which also names any vacant site, and a distance from the defect is from the nearest of that site and its H. r²SCAN and LAK are meta-GGAs, and HSE06 is a screened hybrid. A quadrupole coupling, as NMR sees it, is C_Q = eQV_zz/h, where V_zz is the largest principal value in size of the electric field gradient at the nucleus, with the atoms at rest and no spin. η is that tensor's asymmetry, from 0 to 1, and near 1 the sign of C_Q means little. Q is 2.85783 for ²H, −25.58 for ¹⁷O, 772 for ¹¹⁵In, 107 for ⁷¹Ga and 122 for ⁶⁷Zn, in mb (Pyykkö, Mol. Phys. 116, 1328, 2018), the last good to 8%. The cores are frozen, so their polarisation is left out. The atoms described are any H, any hydroxyl's O, the nearest metal to any H on metal and, where electrons are trapped, the nearby metal or pair of metals whose spheres gain most s electrons in r²SCAN. Beside an H, those must also match the metals that hold the electrons in our DFT code. If that leaves no O or no metal, the most changed one is added, which is that within 4 Å whose 1s level the defect moves most, up or down. In, Ga and Zn count as bonded to O within 2.65, 2.35 and 2.5 Å, and to H within 2.45, 2.2 and 2.25, and H to O within 1.3.", "film's_making": "The film is modelled by 8 cubic, periodic and stoichiometric cells of 171 atoms, with no surface and no hydrogen of their own. A learned potential cooled each from a melt, at 10 K/ps from 1,900 to 700 K, at no pressure. r²SCAN relaxed the cells to zero pressure, though a cube keeps a shear stress of about 1 GPa, and aged them: it put a vacancy (neutral, and +2) or a proton at each O, or a hydride beside each metal atom, relaxed, undid that and relaxed again, and kept any form that was over 0.04 eV lower with no O–O or metal–metal bond. A wider search can still find lower ones. A sputtered or ALD film isn't made so, and its structure may differ.", "known_errors": "Against PySCF's r²SCAN with all electrons in 11 small molecules, the gradients at In, Ga and Zn were on average 10 to 12% too small with the usual potentials, and 2 to 4% with semicore ones, which free the next s and p shells. With either they were about 4% too small at O, and 3% too large at H. In four cells of amorphous InGaZnO₄, semicore potentials raised In's by 10%, Ga's by 9% and Zn's by 4%. No value here is corrected for that. In five defects' cells with the usual potentials, a cutoff of 600 eV or four k-points moved an element's in r²SCAN by under 1% on average. No larger cell was tried, and no second code has repeated a film.", "lab_check": "Against seven measured couplings of Zn, Ga and O in crystalline oxides and hydroxides, r²SCAN's median miss was 20%, which misses our bar of 15%, LAK's 20% and HSE06's 18%. r²SCAN's were 20 to 26% too small at three Ga, 43% at the one Zn, and up to 17% too large at three O. With semicore potentials, which we tried afterwards, its median miss was 18%. We found none at In or H, or in a film.", "series": "Quadrupole couplings: added H atoms in amorphous In–Ga–Zn oxide (In:Ga:Zn = 1:2:1)", "cell": {"name": "cell 2, site 124, from a search of the whole cell", "atoms_with_no_defect": "In18 Ga36 Zn18 O99", "side_Å": 12.88, "film's_density_g/cm³": 5.66}, "charge": "−1", "hydrogen_is": "a hydroxyl", "atoms_within_4_Å_of_the_defect_or_described_below,_by_their_numbers_in_this_cell,_xyz_in_Å": "H 171: 0.00 0.00 0.00; O 83: 0.20 0.13 -0.94; O 123: -0.79 -0.78 1.91; O 85: 1.24 1.09 2.02; In 16: 2.28 0.53 -1.32; O 109: -1.99 2.02 -0.56; In 12: -0.41 2.18 -1.93; Ga 50: -0.40 0.96 2.92; Ga 19: 0.39 -2.22 2.23; In 11: -0.19 -1.42 -2.84; Ga 32: -2.53 -1.32 1.61; O 115: 2.18 2.46 -0.28; O 79: 1.89 -1.74 -2.12; O 124: 2.06 -1.48 2.38; Ga 33: 1.53 2.85 1.40; O 126: -0.41 0.56 -3.46; O 84: 3.59 -0.25 0.08; O 105: 0.08 -3.49 0.89; O 114: -1.72 2.20 2.36; O 130: -2.73 -2.58 0.27; O 117: 1.58 2.17 -2.68; O 102: -3.60 0.10 1.25; O 137: -0.36 -3.32 -1.86; Ga 29: -3.61 1.24 -0.24; Ga 47: 2.42 0.18 3.21; Ga 35: 2.67 -0.18 5.64", "about_this_form": ["Unlike most, this form came from a search of the whole cell, and its H lies within 3.5 Å of the site.", "Its H is bonded as at charge +1, and metals nearby trap the two further electrons. Except in Ga-rich films with no In, such forms nearly always lie over their site's form at +1 in HSE06, even with the Fermi level at the conduction edge.", "The film doesn't go back once this defect is undone, so its changes include a lasting rearrangement."], "nuclei": [{"nucleus": "²H of atom 171", "is": "a hydroxyl's H", "neighbours_(and_how_many_O_each_metal_has)": "nearest O at 0.972 and 2.21 Å; its O has In at 2.15 Å (6 O), In at 2.36 Å (6 O), In at 2.47 Å (6 O)", "C_Q_MHz": {"r²SCAN": 0.278, "LAK": 0.279, "HSE06": 0.28}, "η": {"r²SCAN": 0.0, "LAK": 0.0, "HSE06": 0.0}}, {"nucleus": "¹⁷O of atom 83", "is": "a hydroxyl's O", "neighbours_(and_how_many_O_each_metal_has)": "In at 2.15 Å (6 O), In at 2.36 Å (6 O), In at 2.47 Å (6 O); H at 0.972 Å", "from_the_defect_Å": 0.97, "in_the_perfect_film": "Ga at 1.89 Å (5 O), In at 2.10 Å (5 O), In at 2.18 Å (6 O)", "moved_from_there_Å": 1.98, "in_the_perfect_film_in_r²SCAN": {"C_Q_MHz": 6.13, "η": 0.69}, "C_Q_MHz": {"r²SCAN": -6.08, "LAK": -6.24, "HSE06": -6.15}, "η": {"r²SCAN": 0.29, "LAK": 0.28, "HSE06": 0.29}}, {"nucleus": "⁷¹Ga of atom 47", "is": "a metal with a share of the trapped electrons", "neighbours": "O at 1.89, 1.92 and 1.95 Å; nearest metal Ga at 2.46 Å", "from_the_defect_Å": 4.03, "in_the_perfect_film": "O at 1.83, 1.83, 1.84 and 1.89 Å; nearest metal Ga at 2.83 Å", "moved_from_there_Å": 0.32, "s_electrons_gained_in_r²SCAN": 0.1, "in_the_perfect_film_in_r²SCAN": {"C_Q_MHz": 19.2, "η": 0.71}, "C_Q_MHz": {"r²SCAN": -26.3, "LAK": -27.8, "HSE06": -27.5}, "η": {"r²SCAN": 0.67, "LAK": 0.63, "HSE06": 0.65}}, {"nucleus": "⁷¹Ga of atom 35", "is": "a metal with a share of the trapped electrons", "neighbours": "O at 1.85, 1.95 and 1.95 Å; nearest metal Ga at 2.46 Å", "from_the_defect_Å": 6.24, "in_the_perfect_film": "O at 1.81, 1.84, 1.90 and 1.92 Å; nearest metal Ga at 2.98 Å", "moved_from_there_Å": 0.6, "s_electrons_gained_in_r²SCAN": 0.1, "in_the_perfect_film_in_r²SCAN": {"C_Q_MHz": -21.7, "η": 0.93}, "C_Q_MHz": {"r²SCAN": -24.8, "LAK": -26.0, "HSE06": -26.0}, "η": {"r²SCAN": 0.78, "LAK": 0.76, "HSE06": 0.78}}], "other_atoms_within_4_Å": {"columns": "the atom (and its neighbours), its distance from the defect in Å, C_Q in MHz in the perfect film in r²SCAN, the same here in r²SCAN, LAK and HSE06, and η here in r²SCAN", "rows": ["O 123 (Ga3) 2.21 5.79 4.88 4.53 5.06 0.12", "O 85 (Ga3) 2.61 5.52 5.35 5.10 5.48 0.34", "In 16 (6 O, was 5 O) 2.69 286 -158 -157 -166 0.75", "O 109 (In2Ga) 2.89 5.10 5.54 5.09 5.82 0.57", "In 12 (6 O) 2.94 -82 -164 -164 -172 0.28", "Ga 50 (5 O, was 4 O) 3.10 7.5 19.0 19.3 19.7 0.52", "Ga 19 (4 O) 3.17 13.3 9.4 9.3 9.6 0.60", "In 11 (6 O, was 5 O) 3.18 152 201 200 213 0.66", "Ga 32 (4 O) 3.28 10.7 5.3 5.2 5.5 0.76", "O 115 (InGa2, was InGa3) 3.30 5.10 4.87 4.60 5.06 0.64", "O 79 (In3Ga, was In2Ga) 3.33 3.95 2.51 2.34 2.65 0.87", "O 124 (Ga2Zn) 3.48 5.49 5.52 5.21 5.65 0.62", "Ga 33 (4 O, was 5 O) 3.52 -21.4 10.8 10.8 11.2 0.87", "O 126 (In2GaZn, was In2Ga) 3.53 5.10 -3.75 -3.59 -3.89 0.15", "O 84 (InGaZn) 3.60 4.78 5.41 5.05 5.60 0.16", "O 105 (In2Ga2, was In2Ga) 3.60 -3.92 -3.09 -2.90 -3.20 0.92", "O 114 (In3Ga) 3.65 3.85 -4.27 -4.17 -4.32 0.78", "O 130 (Ga3) 3.76 5.22 4.91 4.57 5.12 0.65", "O 117 (In2GaZn) 3.79 -2.50 -0.72 -0.70 -0.67 0.27", "O 102 (InGa2) 3.81 4.85 4.66 4.33 4.83 0.49", "O 137 (In2Ga) 3.82 5.03 3.70 3.37 3.92 0.27", "Ga 29 (4 O) 3.82 17.2 18.1 18.2 18.9 0.73"]}, "run_times": ["r²SCAN ground state, with core levels and field gradients, in VASP, 2 runs (171 to 172 atoms): 522 to 745 s each on 16 vCPUs (AMD EPYC, Intel Xeon).", "LAK ground state, with core levels and field gradients, in VASP (172 atoms): 783 s on 16 vCPUs (Intel Xeon).", "HSE06 ground state, with core levels and field gradients, in VASP (172 atoms): 3,947 s on 16 vCPUs (AMD EPYC)."]}